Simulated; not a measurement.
{"formula": "DyNiSn", "space_group": "P-62m", "property": "relaxed structure and formation energy", "method": {"name": "r²SCAN", "program": "our DFT code", "known_error": "On compounds of trivalent lanthanides with 4f in the core in our tests, it missed measured volumes by 1.5% and five formation enthalpies by 0.1 eV per atom on average. Its competing phases and elements may have used one too. Put on one zero, their energies agreed within 0.13 meV per atom in nine of ten, but about one magnetic run in fifty ended in another state."}, "notes": ["A learned potential took the relaxation's first steps, and DFT finished it. No distortion of lower symmetry was looked for, except any that an order of spins or orbitals brings, so the crystal may be unstable against one.", "The values with spin–orbit coupling rest on a further run, with no atom moved. All the others leave it out. The coupling's change in the states at the Fermi level is from a coarse mesh of k-points, which in our tests left it up to 0.06 per eV per atom off.", "The hull is built from a list of measured and predicted phases of these elements, in the same method. Most of those were relaxed by a learned potential and then loosely by DFT, which in a few left the potential's cell as it was.", "The states at the Fermi level are averaged over about 0.1 eV.", "A label such as Ni1 counts that element's sites, in the structure's order.", "Dy is calculated as trivalent, with its 4f electrons held in the core, so their moment and levels are left out. Its PAW file is pslibrary's, regenerated with an added f projector that was set by agreement with VASP.", "Holding 4f in the core leaves false steps in formation energy from one lanthanide to the next. The energy above the hull mostly cancels these steps. r²SCAN puts grey tin, the reference for Sn, about 0.1 eV per atom too far below white tin, the metal (against the real difference in Mehl et al., arXiv:2010.07168). So a metal's formation energy can be about 0.1 eV too high for each Sn atom, as our fit to measured intermetallics also finds, with a wide scatter. That changes its energy above the hull only where elemental Sn is a competing phase. A frozen 4f shell overstates the lanthanides' contraction. In our r²SCAN tests against measured cells, insulators' volumes were typically 2% too large with Pr or Nd and 1 to 2% too small with Dy to Tm, against 0.5% too large with Y, La or Lu.", "Its values with spin–orbit coupling are our DFT code's without it, plus the changes that VASP finds in r²SCAN, since our DFT code can't add it with our PAW files that hold 4f electrons in the core."], "structure": {"cell": {"a": 7.222, "c": 3.913}, "sites": [["Dy", "3f", 0.4088, 0, 0], ["Ni", "1a", 0, 0, 0], ["Ni", "2d", "1/3", "2/3", 0.5], ["Sn", "3g", 0.7443, 0, 0.5]], "relaxed_in": "r²SCAN", "before_relaxation": {"source": "a calculated one from the Open Quantum Materials Database", "space_group": "P-62m", "cell": {"a": 7.267, "c": 3.92}, "sites": [["Dy", "3f", 0.4079, 0, 0], ["Ni", "1a", 0, 0, 0], ["Ni", "2d", "1/3", "2/3", 0.5], ["Sn", "3g", 0.7438, 0, 0.5]]}}, "values": {"formation_energy_eV_per_atom": -0.704, "energy_above_hull_meV_per_atom": 11, "band_gap_eV": 0.0, "states_at_fermi_level_per_eV_per_atom": 0.35, "unenhanced_sommerfeld_coefficient_mJ_per_K2_per_mol_of_atoms": 0.81, "density_g_per_cm3": 9.58, "volume_Å3_per_atom": 19.64, "magnetic_order_without_4f_moments": "none", "formation_energy_with_spin_orbit_eV_per_atom": -0.702, "band_gap_with_spin_orbit_eV": 0.0, "states_at_fermi_level_with_spin_orbit_per_eV_per_atom": 0.35, "dimensions_of_bonding": 3, "is_polar": false, "nearest_neighbours_Å": {"Ni–Sn": 2.69, "Dy–Ni": 2.93}, "neighbours": {"Dy": "5 Ni (4 at 2.93 and 1 at 2.95 Å) and 6 Sn (2 at 3.11 and 4 at 3.24 Å)", "Ni1": "6 Sn at 2.69 Å and 3 Dy at 2.95 Å", "Ni2": "3 Sn at 2.73 Å and 6 Dy at 2.93 Å", "Sn": "4 Ni (2 at 2.69 and 2 at 2.73 Å), 6 Dy (2 at 3.11 and 4 at 3.24 Å) and 2 Sn at 3.20 Å"}, "shortest_distances_of_other_pairs_Å": {"Dy–Dy": 3.79, "Ni–Ni": 3.91}, "lowest_mixture_of_other_formulas": [{"formula": "Dy3Ni2Sn3", "space_group": "Cmcm", "share_of_atoms": 0.821, "formation_energy_eV_per_atom": -0.743, "structure_is_from": "Alexandria"}, {"formula": "DyNi5Sn", "space_group": "P6_3/mmc", "share_of_atoms": 0.179, "formation_energy_eV_per_atom": -0.348, "structure_is_by_analogy": true}], "energy_above_that_mixture_meV_per_atom": -32}, "measured": ["Measured on DyNiSn (Pnma): volume 20.26 Å³/atom (diffraction)."], "notes_on_the_results": {"notes": ["The formation energy is relative to hcp Dy (taken without spin, though weak 5d moments would lower it by about 20 meV per atom), ferromagnetic fcc Ni and grey Sn.", "The crystal lies 11 meV per atom above another structure of this formula, a measured one (COD 1525178) in space group Pnma. That structure has a formation energy of −0.715 eV per atom and 20.1 Å³ per atom, and is listed with 12 atoms in its primitive cell. On its own mesh of k-points, that structure's gap is zero in r²SCAN.", "The relaxed crystal is itself among the listed phases, one built by analogy with a form of DyPtSn.", "No lower state came from starting with parallel or opposed spins."]}, "run_times": {"relaxation_and_ground_state": ["The learned potential PET-OMat, first guess at the structure, which DFT may not use (9 atoms): 9 s on 4 vCPUs (AMD EPYC).", "Our DFT code, r²SCAN single point, 10 runs (9 atoms): from 9 s (225 k-points, light settings) to 32 s (96 k-points, spin-polarised) on 4 vCPUs (AMD EPYC), summing to 2.9 min.", "Our DFT code, r²SCAN single point, 3 runs (18 atoms, spin-polarised, light settings): from 20 s (5×5×5 k-mesh) to 42 s (162 k-points) on 16 vCPUs, summing to 87 s.", "Our DFT code, r²SCAN relaxation (9 atoms, 250 k-points, 4 steps): 22 s on 4 vCPUs (AMD EPYC).", "Our DFT code, r²SCAN relaxation (9 atoms, 637 k-points, 5 steps): 16 s on 16 vCPUs (AMD EPYC).", "Our DFT code, r²SCAN single point with band energies (9 atoms, 360 k-points, bands at 128 k-points): 15 s on 16 vCPUs (AMD EPYC)."]}}